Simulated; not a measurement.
{"formula": "YSF", "space_group": "P6_3/mmc", "property": "point defect", "of": {"defect": "S vacancy"}, "method": {"name": "r²SCAN supercell at one k-point, searched from several starting structures in PBEsol, corrected for its size, and set against HSE06's band edges", "program": "VASP 6.6.1, with our DFT code for the band edges and the permittivity, and pydefect 0.10.1 for the correction", "known_error": "Seven anion vacancies' levels were 0.6 eV from measured ones on average; formation energies were 0.5 eV off for Schottky and Frenkel pairs, nearly all in halides, and a like calculation of neutral oxygen vacancies was 0.8 eV off."}, "notes": ["The remaining notes are on the crystal's structure and ground state.", "A real form can lie above another if it is made at high pressure or temperature. DFT can also misrank two forms, as r²SCAN puts rutile above anatase, and hcp Co above bcc.", "The gap in r²SCAN is typically 20 to 30% too narrow, by our tests."], "caution": "Some of these results are doubtful; see the notes after them.", "values": {"stable_charges": null, "transition_levels": null, "formation_energy_with_fermi_level_at_valence_band_top_eV": null, "formation_energy_with_fermi_level_in_mid_gap_eV": null}, "structure": {"cell": {"a": 4.039, "c": 16.784}, "sites": [["Y", "2a", 0, 0, 0], ["Y", "2c", "1/3", "2/3", 0.25], ["S", "4f", "1/3", "2/3", 0.0861], ["F", "2b", 0, 0, 0.25], ["F", "2d", "1/3", "2/3", 0.75]], "relaxed_in": "r²SCAN", "starting_structure": "a measured one from the Crystallography Open Database"}, "ground_state": {"method": "r²SCAN", "program": "our DFT code", "energy_above_hull_meV_per_atom": 40, "magnetic_order": "none"}, "notes_on_the_results": {"notes": ["By its imaginary polar vibration the perfect crystal would distort at 0 K, and these numbers are for the undistorted form.", "Charges from +2 to 0 were calculated, in a supercell of 84 atoms whose images lie 10.7 Å apart. There, at one mean-value k-point, away from Γ, VASP relaxed six defect structures with PBEsol, and then, with r²SCAN, the best at each charge that the defect held. A relaxation stops, often at its first step in the second functional, once it is predicted to gain under 4 meV more in the first or 8 meV in the second, and that gain is counted. One that runs out of steps may have up to 50 meV left. The size correction (after Kumagai and Oba) uses a static permittivity taken as 12.0 to 14.0 by axis. In our DFT code's perturbation theory with r²SCAN a polar vibration is imaginary, at 114i cm⁻¹, so the crystal has no static permittivity of its own, and that vibration is taken as real and very soft.", "The band edges are HSE06's, by our DFT code, 3.6 eV apart. Aligned by the mean electrostatic potential, HSE06's valence-band top lies 0.38 eV below r²SCAN's, and its conduction-band bottom 0.21 eV above r²SCAN's, whose gap is 2.99 eV with the supercell's settings. Unless it is said below, a deep level stays put while those edges move, so its depth changes by that edge's shift.", "The defect's levels aren't settled, since the perfect crystal itself gains by the distortion that the defect sets off.", "What follows is what came out all the same, and none of it is settled. Started from the distortion around one of the defect's states, the perfect supercell falls by 0.47 eV in PBEsol, and each state's energy may hold a gain of that kind. As the Fermi level rises through the gap, the defect's charge goes from +2 to +1, then 0. (+2/+1) lies 2.38 eV above the valence-band top and 1.20 eV below the conduction-band bottom. (+1/0) lies 2.93 eV above the valence-band top and 0.65 eV below the conduction-band bottom.", "At a charge of +2, its 4 nearest Y (at first 2.75 Å away) move about 0.4 Å outwards. At a charge of +1, with one unpaired electron and 77% of the atoms' spin on four Y, its 4 nearest Y (at first 2.75 Å away) move about 0.1 Å outwards. At a charge of 0, its 4 nearest Y (at first 2.75 Å away) move about 0.1 Å inwards.", "Formation energy, not settled: 0.17 eV with the Fermi level in mid-gap (−3.41 eV at the valence-band top and 1.90 eV at the conduction-band bottom), under the conditions of growth that favour the defect most, with a chemical potential, counted from the element at 0 K, of −2.69 eV for S, in equilibrium with solid Y₂S₃ (structure by analogy) and solid Y₃S₄ (structure by analogy). Under the conditions that favour it least, it costs 2.69 eV more. Where the energy is below zero, the defect would form until it had moved the Fermi level. These energies put the crystal 23 meV per atom above its competing phases of other formulas, which is within the functional's error, so it is taken as level with them, which narrows the chemical potentials' range or fixes them.", "At a charge of +1 the defect can capture a hole from the valence-band top, which frees 2.38 eV. Its luminescence isn't settled, since its levels aren't, so these numbers are only for information. The atoms then move, by 6.5 amu^½ Å in mass-weighted distance, and give 1.02 eV to phonons, so the emission peaks at 1.36 eV. Of that relaxation, 0.25 eV is the correction for the cell's size, mostly for the ions' polarisation beyond it. The motion and its forces are only those within the cell. By the forces that set off that motion, the phonons' mean energy is 25 meV, and so the Huang–Rhys factor is 40. That makes the band 0.38 eV wide at half its height in the cold, and 0.56 eV at 300 K. The two states' parabolas cross 0.46 eV up, which is the classical barrier to capture without light. Any error in HSE06's gap passes into these energies.", "No run was made at a negative charge, since the search stops where PBEsol shows no level of the defect's own for more electrons, so such a state isn't ruled out.", "The remaining notes are on the crystal's structure and ground state.", "The crystal lies 40 meV per atom above another structure of this formula, one from the Materials Project in space group P4/nmm."]}, "run_times": {"this_property": ["Our DFT code, r²SCAN single point (12 atoms, 72 k-points): 7 s on 4 vCPUs (Intel Xeon 6975P-C).", "Our DFT code, HSE06 single point (12 atoms, 72 k-points): 14 s on 16 vCPUs (AMD EPYC).", "Our DFT code, r²SCAN single point with band energies (12 atoms, 98 k-points, bands at 4 k-points): 5 s on 4 vCPUs (AMD EPYC).", "Our DFT code, r²SCAN DFPT Γ-point phonons, permittivity and Born charges with their ground state (12 atoms, 72 k-points, further k-points of its own for the field's response): 26 s on 16 vCPUs (AMD EPYC).", "pydefect, finite-size charge corrections, 8 runs: 2 to 4 s each on 4 vCPUs (Intel Xeon), summing to 19 s.", "Its runs, timed or not, include those on the perfect crystal, and any on an element, but not those behind its hull of competing phases."]}}